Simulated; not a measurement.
{"formula": "TiAs2", "space_group": "Pnnm", "property": "phonon-limited electrical resistivity", "method": {"name": "Harmonic phonons and their coupling to the electrons by linear response in r²SCAN, without spin–orbit coupling, and then the Boltzmann equation, whose result our own script scales to the converged plasma energy", "program": "dft", "known_error": "In our tests it gave 0.35 to 1.6 times the measured resistivities of 37 compounds, and typically 0.85 times."}, "notes": ["The mesh of phonons stands for a supercell 11 Å wide. The electrons' smearing of 0.4 eV, with which the phonons were calculated, can hide a weak charge-density wave. For the sums over the Fermi surface, the phonons and their coupling were interpolated onto a much denser mesh.", "The resistivity that is given without an axis is the inverse of the conductivity's mean over directions, the mean free path is a mean too, and the plasma energy a root mean square.", "In our tests on 20 superconductors, λ in r²SCAN was typically 1.5 times the value inferred from experiment."], "caution": "Some of these results are doubtful; see the notes after them.", "values": {"resistivity_300K_microohm_cm": 85, "resistivity_by_axis_300K_microohm_cm": {"a": 190, "b": 55, "c": 85}, "resistivity_rise_300K_percent_per_K": 0.38, "resistivity_77K_microohm_cm": 11, "resistivity_of_8nm_wire_along_best_of_three_axes_300K_microohm_cm": 95, "current_weighted_mean_free_path_300K_nm": 7.8, "drude_lifetime_300K_fs": 21, "electronic_thermal_conductivity_by_wiedemann_franz_300K_W_per_m_K": 8.6, "plasma_energy_eV": 1.7, "plasma_energy_by_axis_eV": {"a": 1.2, "b": 2.1, "c": 1.6}, "root_mean_square_fermi_speed_1e6_m_per_s": 0.35, "states_of_both_spins_at_fermi_level_per_eV_per_atom": 0.15, "electron_phonon_coupling_lambda": 0.19, "transport_electron_phonon_coupling": 0.2, "phonon_energy_below_which_half_of_the_transport_coupling_lies_meV": 20, "phonon_energy_below_which_half_of_the_resistivity_at_77K_lies_meV": 17}, "structure": {"cell": {"a": 8.936, "b": 13.234, "c": 3.49}, "sites": [["Ti", "4g", 0.0173, 0.2474, 0], ["Ti", "4g", 0.1725, 0.9927, 0], ["As", "4g", 0.1136, 0.4419, 0], ["As", "4g", 0.276, 0.8026, 0], ["As", "4g", 0.332, 0.164, 0], ["As", "4g", 0.4886, 0.5997, 0]], "relaxed_in": "r²SCAN", "starting_structure": "a calculated one from the Materials Project"}, "ground_state": {"method": "r²SCAN", "program": "dft", "energy_above_hull_meV_per_atom": 11, "magnetic_order": "none"}, "notes_on_the_results": {"notes": ["The density of states is averaged over much less than 0.1 eV, and a mean over that range differs from it.", "In μΩ cm, the resistivity is 1207 times the transport coupling, λ_tr, over the square of the plasma energy in eV, times 0.93 for how fully 300 K excites the phonons, and times 1.04 for the rest: the current favours the states that scatter least, and the bands change within kT of the Fermi level. The rise with temperature and the value at 77 K are by Ziman's formula, which at 77 K lay 10 to 80% above the full Boltzmann equation in our tests.", "The wire is a square one along b, the best of three directions at right angles, whose walls scatter every electron diffusely. Wires in other directions may differ: in our two tests on cubic metals, they gave up to 7% more in NiAl, and about twice as much in ReO₃.", "The mean free path isn't scaled to the converged plasma energy, and its convergence with the mesh for the Fermi surface wasn't checked. With an eighth of the points on the mesh for the Fermi surface, the resistivity comes out within 1%, and the wire's differs by under 1%. The density of states on the mesh for the Fermi surface is 4% below the converged one, so λ is probably about as much too low. The figure that is given for the states at the Fermi level is the converged one, and not the mesh's. The phonons' own mesh wasn't refined. At q = (0, 0.5, 0), q = (0, 0.5, 0.5), q = (0.5, 0, 0), q = (0.5, 0, 0.5), q = (0.5, 0.5, 0) and q = (0.5, 0.5, 0.5) in the reciprocal axes of the cell that is given, where a distortion would double the primitive cell, the phonons are merely interpolated, so an instability there could be missed."]}, "run_times": {"this_property": ["r²SCAN single point, 2 runs (24 atoms): 17 s (24 k-points) and 2.1 min (240 k-points) on 4 vCPUs (Intel Xeon).", "r²SCAN relaxation (24 atoms, 84 k-points, 2 steps): 50 s on 4 vCPUs (Intel Xeon 6975P-C).", "r²SCAN DFPT electron–phonon coupling with its ground state, Boltzmann resistivity and Eliashberg equations (24 atoms, 108 k-points, 4-point q-mesh, 2,048-point fine k- and q-mesh): 2.2 h on 60 vCPUs (Intel Xeon).", "Together these used 135 vCPU-hours."]}}